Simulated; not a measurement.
{"formula": "MgAl2O4", "space_group": "Fd-3m", "property": "sound speeds, the Debye temperature, and rough estimates of the thermal conductivity", "method": {"name": "Christoffel's equation for sound, starting from the crystal as relaxed in LDA", "program": "dft", "run_in": "LDA", "by_quantity": ["Debye temperature, longitudinal speed of sound, transverse speed of sound: LDA, from the elastic constants"], "in_general": "The elastic constants, from strained cells in the ground state's own method, give the speeds and the Debye temperature. Cahill's model gives the conductivity of a glass, and Slack's formula a rough one for the crystal, with no scattering calculated and the anharmonicity guessed from Poisson's ratio. In our test on 51 measured crystals, with r²SCAN's elastic constants, Slack's was typically off by a factor of 2.6, either way. The ground state's own program gives the stresses. Our own scripts fit the elastic constants to them, and apply the published formulas."}, "values": {"longitudinal_sound_speed_of_a_polycrystal_in_km/s": 9.65, "shear_sound_speed_of_a_polycrystal_in_km/s": 5.32, "Debye_mean_of_the_sound_speeds_in_km/s": 5.84, "highest_sound_speed_in_any_direction_in_km/s": 10.47, "lowest_sound_speed_in_any_direction_in_km/s": 4.05, "acoustic_impedance_of_a_polycrystal_in_MRayl": 35.3, "Debye_temperature_from_the_elastic_constants_in_K": 829, "least_lattice_thermal_conductivity_at_300_K_by_Cahill's_model_in_W/(m_K)": 1.66, "lattice_thermal_conductivity_at_300_K_by_Slack's_formula_in_W/(m_K)": 15.8}, "structure": {"origin_choice": 2, "cell": {"a": 8.023}, "sites": [["Mg", "8a", 0.125, 0.125, 0.125], ["Al", "16d", 0.5, 0.5, 0.5], ["O", "32e", 0.2635, 0.2635, 0.2635]], "relaxed_in": "LDA", "starting_structure": "a measured one from the Crystallography Open Database"}, "notes_on_the_results": {"notes": ["Sound, from the elastic constants by the DFT code's LDA: in a polycrystal 9.65 km/s lengthwise and 5.32 in shear, from a bulk modulus of 203 GPa, a shear modulus of 104 GPa and a density of 3.66 g/cm³. Its acoustic impedance is 35.3 MRayl.", "The three waves' speeds in km/s are 8.79, 6.38 and 6.38 along a. Over all directions they range from 4.05 to 10.47.", "Debye temperature: 829 K, from a mean speed of 5.84 km/s, which is over the single crystal's directions and weights the slowest waves most.", "Cahill's model gives 1.66 W/(m K) at 300 K for the conductivity that its lattice would have as a glass, which is roughly the least that it could have.", "Slack's formula gives 16 W/(m K) at 300 K, for 14 atoms in the primitive cell and a Grüneisen parameter of 1.66, which is only guessed from Poisson's ratio, 0.28. No scattering of phonons was calculated."]}, "run_times": {"this_calculation": ["LDA relaxation in a fixed cell for the elastic constants, 3 runs (14 atoms, 5×5×5 k-mesh): from 1 s (1 step) to 10 s (5 steps) on 4 vCPUs (Intel Xeon), summing to 20 s."]}}